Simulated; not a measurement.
{"conductor": "Mo (bcc)", "grain_boundary": "asymmetric 33.6° boundary (-2 -13 5)/(-3 -3 2) (Σ33)", "guest": "O", "series": ["One O atom in each repeat of the asymmetric 33.6° boundary (-2 -13 5)/(-3 -3 2) (Σ33) of Mo (bcc)"], "method_of_the_energies": "Plane-wave PAW DFT in our DFT code, at 0 K, without vibrations or spin–orbit coupling. The periodic cell has 282 atoms, and two boundaries about 16 Å apart, which an inversion makes alike. r²SCAN relaxed its atoms (to 0.015 eV/Å, on a coarser mesh, and without the program's test for saddles) and its third vector. The energies are single points on a mesh of 16 k-points in the whole zone, in a single layer along the normal, with a Gaussian smearing of 0.15 eV extrapolated to none, and with the search for lower electronic states on. Those in PBEsol and RPBE are on r²SCAN's structures, scaled evenly to each method's own bulk volume. The plane waves fade out smoothly around 540 eV in r²SCAN, 510 eV in PBEsol and 510 eV in RPBE. The segregation energy is the cost of moving the guest to the boundary from the perfect crystal, so a negative one favours the boundary. In the perfect crystal the guest has the lowest of 3 forms that r²SCAN relaxed, in holes that a learned potential proposed or in an atom's place. That cell is fixed, and has 144 sites and 64 k-points. Any of the host's atoms that are gained or lost count at the bulk's energy. The clean boundary has the same cutoffs and k-points.", "method_of_the_resistance": "Landauer transmission at zero bias between two semi-infinite perfect crystals, from plane-wave PAW DFT in our DFT code, in r²SCAN, PBEsol and LAK (the meta-GGA of Lebeda, Aschebrock and Kümmel), all on one structure. The junction's potential comes from a slab of 407 atoms, with about 15 Å or more of each crystal, k-points that span 38 Å or more, a Gaussian smearing of 0.1 eV and no search for lower electronic states. Each crystal's potential comes from a bulk run of its own. The plane waves fade out smoothly around 540 eV in r²SCAN, 510 eV in PBEsol and 570 eV in LAK. The conductance per area, G, is averaged over the electrons' energies at 300 K, with the atoms at rest, and is summed over 42 inequivalent k-points in r²SCAN, on a fixed mesh of 10×8. With G₁ and G₂ the perfect crystals' ballistic conductances, the specific resistance is 1/G − (1/G₁ + 1/G₂)/2, a formula that takes the arriving electrons' directions to be randomised. 1 fΩ m² is 10⁻¹⁵ Ω m². The junction is one boundary of the periodic cell, cut midway to the next on each side, and not relaxed again. The program's second, refined self-consistent run was left out.", "structure_found_by": "The clean boundary is the lowest that r²SCAN relaxed after a search on learned potentials. The learned potential PET-MAD relaxed one O atom in each of 231 of the boundary's holes, which gave 90 unlike sites that lie within 4 Å of its plane and beside a disturbed atom. This series takes that potential's three lowest, and others spread evenly over its ranks. This one was number 66 from the lowest, and r²SCAN relaxed it, with no annealing. The guests repeat with the cell.", "tests": "For three lone O and C atoms at such boundaries in Ru and Cu, finer meshes at the boundary changed the segregation energy by at most 0.025 eV (2.5%). A finer sum over k-points, with 15 Å of each crystal in place of 11, changed the added resistance by at most 3% of itself. Thicker grains weren't tested with a guest. Without one, grains about 1.7 times as thick changed the resistance by 7% in MoSi2, by 4% in Cu and by under 2% in seven other conductors. On 15 ordered grain boundaries in 11 conductors, 25 Å of each crystal in the slab changed the resistance by at most 0.5%. As a second code, SIESTA with TBtrans repeated 21 of our smaller general boundaries and faults in PBEsol, on the same structures and by the same formula. Of those, 9 had guests, and all were drawn at random. Our DFT code's whole resistance differed from SIESTA's by a median 0.9%, and by at most 19%.", "lab_check": "We found no usable measurement of what a known amount of an impurity adds to a boundary's resistance. On elemental metals' clean boundaries this method missed its lab check, as in earlier studies, since real polycrystals resisted up to several times as much. These energies haven't been compared with measurements.", "geometry": {"chosen": "At random, from the boundaries with unlike planes on the two sides that fit a small periodic cell, are turned by over 15° and lie over 10° from a symmetric one, leaving out those near Σ3 to Σ11. It stands for a general boundary, but isn't a draw from a real film's.", "lower grain": {"plane": "(-2 -13 5)", "along_x": "[-1 -1 -3]"}, "upper grain": {"plane": "(-3 -3 2)", "along_x": "[-1 -1 -3]"}, "disorientation_deg": 33.6, "that_smallest_equivalent_rotation's_axis_from_the_boundary's_normal_deg": 90, "sigma": 33, "largest_strain_of_either_grain_in_the_plane_percent": 0.0, "r²SCAN_lattice_constants_A": [3.151, 3.151, 3.151]}, "guests_per_nm2": 0.72, "segregation_energy_eV": {"r²SCAN": -0.58, "PBEsol": -0.57, "RPBE": -0.57}, "resistance": {"r²SCAN": {"specific_resistance_fOhm_m2": 0.913, "conductance_per_fOhm_m2": 0.5757, "perfect_crystal's_ballistic_conductance_per_fOhm_m2": {"lower grain": 1.22, "upper grain": 1.21}, "percent_of_channels_reflected": {"lower grain": 52.9, "upper grain": 52.2}, "percent_that_must_reflect_for_want_of_a_channel_at_the_same_wavevector_of_this_cell": {"lower grain": 6.0, "upper grain": 4.0}, "change_in_the_resistance_on_every_other_k_point_percent": 0.8}, "PBEsol": {"specific_resistance_fOhm_m2": 0.881, "conductance_per_fOhm_m2": 0.596, "perfect_crystal's_ballistic_conductance_per_fOhm_m2": {"lower grain": 1.27, "upper grain": 1.24}, "percent_of_channels_reflected": {"lower grain": 52.9, "upper grain": 52.1}, "percent_that_must_reflect_for_want_of_a_channel_at_the_same_wavevector_of_this_cell": {"lower grain": 5.0, "upper grain": 4.0}, "change_in_the_resistance_on_every_other_k_point_percent": 0.9}, "LAK": {"specific_resistance_fOhm_m2": 0.966, "conductance_per_fOhm_m2": 0.5499, "perfect_crystal's_ballistic_conductance_per_fOhm_m2": {"lower grain": 1.18, "upper grain": 1.17}, "percent_of_channels_reflected": {"lower grain": 53.4, "upper grain": 52.9}, "percent_that_must_reflect_for_want_of_a_channel_at_the_same_wavevector_of_this_cell": {"lower grain": 6.0, "upper grain": 5.0}, "change_in_the_resistance_on_every_other_k_point_percent": 0.7}}, "its_range_across_methods_as_percent_of_their_mean": 9.2, "resistivity_that_one_such_boundary_across_a_line_every_10_nm_would_add_uOhm_cm": {"r²SCAN": 9.13, "PBEsol": 8.81, "LAK": 9.66}, "the_clean_boundary": {"r²SCAN_energy_J_m2": 2.08, "specific_resistance_fOhm_m2": {"r²SCAN": 0.838, "PBEsol": 0.813, "LAK": 0.886}}, "added_resistance": {"fOhm_m2": {"r²SCAN": 0.075, "PBEsol": 0.068, "LAK": 0.079}, "as_percent_of_the_clean": {"r²SCAN": 9.0, "PBEsol": 8.4, "LAK": 9.0}, "agreement": "Every method has the resistance rise.", "fOhm_m2_on_every_other_k_point": {"r²SCAN": 0.071, "PBEsol": 0.066, "LAK": 0.076}}, "the_boundary": {"about": "In r²SCAN, against the perfect crystal with as many atoms. An atom is disturbed if its dozen or so nearest neighbours lie, as a root mean square, over 0.27 Å from their places on either side. Those counts, the distances and the holes are of the host's atoms alone. A guest's neighbours reach to 1.25 times its shortest bond to another element, allowing for the atoms' sizes.", "guests": [{"height_over_the_boundary's_plane_A": -2.6, "neighbours_A": [["Mo", 1.96], ["Mo", 1.96], ["Mo", 2.02], ["Mo", 2.12], ["Mo", 2.36]], "Voronoi_volume_A3": 10.1, "Bader_charge_e": -1.27}], "the_guest_in_the_bulk": {"sort": "an added atom", "neighbours_A": [["Mo", 1.94], ["Mo", 1.94], ["Mo", 2.12], ["Mo", 2.2], ["Mo", 2.28], ["Mo", 2.42]], "Voronoi_volume_A3": 9.8, "Bader_charge_e": -1.28}, "farthest_that_a_host_atom_moved_A": 0.38, "with_the_guests": {"repeat's_area_A2": 139.7, "excess_volume_A3_per_A2": 0.27, "disturbed_atoms_per_nm2": 32.9, "thickness_of_their_layer_A": 6.2, "change_in_pairs_within_3.8_A_per_nm2": {"Mo–Mo": -7.2}, "shortest_distances_A": {"Mo–Mo": {"here": 2.46, "in_the_bulk": 2.73}}, "roomiest_hole's_distance_to_its_atoms_A": {"here": 2.09, "in_the_bulk": 1.76}}, "clean": {"repeat's_area_A2": 139.7, "excess_volume_A3_per_A2": 0.24, "disturbed_atoms_per_nm2": 31.5, "thickness_of_their_layer_A": 5.3, "change_in_pairs_within_3.8_A_per_nm2": {"Mo–Mo": -8.6}, "shortest_distances_A": {"Mo–Mo": {"here": 2.5, "in_the_bulk": 2.73}}, "roomiest_hole's_distance_to_its_atoms_A": {"here": 2.09, "in_the_bulk": 1.76}}}, "structure": {"repeat_in_the_plane_A": [[10.4499, 0.0, 0.0], [0.0, 13.3676, 0.0]], "lower_crystal": {"fills_the_heights_below_A": 0.0, "vectors_A": [[-5.225, 0.0, 0.0], [0.0, -13.3676, 0.0], [0.475, 5.1985, 0.2239]], "atoms_A": [["Mo", 7.6, 4.085, -0.112]]}, "atoms_between_A": [["Mo", 2.845, 9.285, 0.102], ["Mo", 8.067, 9.283, 0.109], ["Mo", 3.334, 1.114, 0.345], ["Mo", 8.553, 1.114, 0.351], ["Mo", 3.8, 6.313, 0.56], ["Mo", 9.023, 6.313, 0.563], ["Mo", 4.272, 11.508, 0.773], ["Mo", 9.491, 11.507, 0.781], ["Mo", 9.979, 3.349, 1.014], ["Mo", 4.758, 3.343, 1.019], ["Mo", -0.005, 8.538, 1.217], ["Mo", 5.222, 8.536, 1.225], ["Mo", 0.48, 0.375, 1.449], ["Mo", 5.703, 0.371, 1.467], ["Mo", 0.957, 5.569, 1.684], ["Mo", 6.18, 5.563, 1.686], ["Mo", 1.417, 10.761, 1.899], ["Mo", 6.635, 10.772, 1.904], ["Mo", 1.909, 2.609, 2.13], ["Mo", 7.124, 2.595, 2.156], ["Mo", 2.369, 7.791, 2.339], ["Mo", 7.595, 7.795, 2.347], ["Mo", 2.852, 12.996, 2.57], ["Mo", 8.071, 12.996, 2.586], ["Mo", 3.336, 4.825, 2.805], ["Mo", 8.558, 4.828, 2.807], ["Mo", 3.781, 10.018, 3.007], ["Mo", 8.995, 10.027, 3.026], ["Mo", 9.52, 1.874, 3.251], ["Mo", 4.303, 1.867, 3.274], ["Mo", 9.963, 7.051, 3.467], ["Mo", 4.741, 7.043, 3.468], ["Mo", 0.004, 12.243, 3.66], ["Mo", 5.198, 12.247, 3.688], ["Mo", 0.497, 4.089, 3.945], ["Mo", 5.721, 4.078, 3.957], ["Mo", 0.926, 9.271, 4.121], ["Mo", 6.156, 9.276, 4.132], ["Mo", 1.473, 1.144, 4.326], ["Mo", 6.628, 1.111, 4.391], ["Mo", 1.886, 6.297, 4.578], ["Mo", 7.112, 6.295, 4.58], ["Mo", 7.569, 11.449, 4.819], ["Mo", 2.331, 11.498, 4.829], ["Mo", 2.869, 3.375, 5.06], ["Mo", 8.102, 3.383, 5.063], ["Mo", 3.296, 8.517, 5.235], ["Mo", 8.534, 8.53, 5.255], ["Mo", 9.248, 0.424, 5.379], ["Mo", 3.728, 0.369, 5.492], ["Mo", 4.277, 5.535, 5.702], ["Mo", 9.496, 5.543, 5.707], ["Mo", 4.616, 10.695, 5.913], ["Mo", 9.885, 10.734, 5.922], ["Mo", 0.006, 2.656, 6.223], ["Mo", 5.186, 2.639, 6.23], ["Mo", 0.446, 7.807, 6.358], ["Mo", 5.673, 7.803, 6.362], ["O", 7.572, 0.253, 6.373], ["Mo", 0.906, 12.985, 6.546], ["Mo", 5.796, 12.841, 6.626], ["Mo", 1.471, 4.804, 6.91], ["Mo", 6.684, 4.794, 6.914], ["Mo", 1.837, 9.947, 7.034], ["Mo", 7.062, 9.953, 7.046], ["Mo", 2.375, 1.973, 7.233], ["Mo", 7.614, 2.046, 7.312], ["Mo", 2.832, 7.061, 7.378], ["Mo", 8.057, 7.072, 7.382], ["Mo", 3.067, 12.405, 7.865], ["Mo", 8.41, 12.51, 7.967], ["Mo", 3.841, 4.059, 8.221], ["Mo", 9.09, 4.081, 8.234], ["Mo", 9.394, 9.085, 8.273], ["Mo", 4.153, 9.088, 8.274], ["Mo", 10.351, 1.041, 8.433], ["Mo", 5.011, 1.059, 8.44], ["Mo", 0.053, 6.313, 8.445], ["Mo", 5.267, 6.298, 8.446], ["Mo", 0.155, 11.383, 8.616], ["Mo", 5.388, 11.362, 8.65], ["Mo", 7.799, 6.036, 9.661], ["Mo", 2.572, 6.031, 9.662], ["Mo", 2.62, 1.636, 9.712], ["Mo", 7.914, 10.652, 9.721], ["Mo", 7.861, 1.665, 9.726], ["Mo", 2.675, 10.636, 9.745], ["Mo", 6.389, 3.811, 9.986], ["Mo", 6.521, 8.395, 9.996], ["Mo", 1.174, 3.811, 10.008], ["Mo", 1.299, 8.398, 10.018], ["Mo", 6.577, 12.857, 10.369], ["Mo", 1.354, 12.841, 10.381], ["Mo", 10.218, 6.071, 10.953], ["Mo", 4.991, 6.073, 10.954], ["Mo", 5.047, 1.69, 10.976], ["Mo", 10.273, 1.69, 10.983], ["Mo", 10.295, 10.498, 11.024], ["Mo", 5.069, 10.493, 11.031], ["Mo", 8.846, 8.3, 11.499], ["Mo", 3.617, 8.291, 11.507], ["Mo", 3.582, 3.852, 11.529], ["Mo", 8.808, 3.859, 11.53], ["Mo", 8.917, 12.8, 11.548], ["Mo", 3.69, 12.796, 11.556], ["Mo", 7.372, 6.098, 12.232], ["Mo", 2.148, 6.095, 12.235], ["Mo", 2.193, 1.672, 12.293], ["Mo", 7.417, 1.675, 12.298], ["Mo", 7.436, 10.541, 12.315], ["Mo", 2.209, 10.541, 12.322], ["Mo", 5.997, 8.302, 12.883], ["Mo", 0.768, 8.303, 12.885], ["Mo", 5.983, 3.884, 12.895], ["Mo", 0.76, 3.882, 12.897], ["Mo", 6.014, 12.789, 12.952], ["Mo", 0.787, 12.789, 12.961], ["Mo", 9.767, 6.089, 13.576], ["Mo", 4.542, 6.087, 13.576], ["Mo", 4.56, 1.657, 13.602], ["Mo", 9.784, 1.658, 13.604], ["Mo", 9.792, 10.542, 13.617], ["Mo", 4.57, 10.54, 13.619], ["Mo", 8.365, 8.31, 14.237], ["Mo", 3.142, 8.308, 14.238], ["Mo", 8.362, 3.881, 14.247], ["Mo", 3.137, 3.879, 14.248], ["Mo", 3.161, 12.791, 14.269], ["Mo", 8.387, 12.79, 14.271], ["Mo", 1.701, 6.094, 14.919], ["Mo", 6.927, 6.095, 14.919], ["Mo", 6.945, 10.545, 14.941], ["Mo", 1.72, 10.544, 14.943], ["Mo", 6.94, 1.646, 14.948], ["Mo", 1.715, 1.647, 14.949], ["Mo", 0.288, 8.319, 15.594], ["Mo", 5.513, 8.319, 15.595], ["Mo", 5.516, 3.866, 15.595], ["Mo", 0.291, 3.868, 15.596], ["Mo", 5.532, 12.779, 15.62], ["Mo", 0.306, 12.78, 15.621]], "upper_crystal": {"fills_the_heights_above_A": 15.944, "vectors_A": [[0.0, -4.4559, 0.0], [5.225, 0.0, 0.0], [-1.425, 2.2279, 0.6717]], "atoms_A": [["Mo", 10.739, 12.78, 15.608]]}}, "run_times": ["relaxations of the guest in the boundary's holes, on the learned potential PET-MAD (282 atoms): 1,142 s on 32 vCPUs (AMD EPYC).", "r²SCAN relaxation of the boundary with its guest, in our DFT code (282 atoms): 28 s on one H200.", "r²SCAN single points of the grains' perfect crystals, in our DFT code, 2 runs (1 atoms): 9 to 13 s each on one H200.", "r²SCAN relaxation of the clean boundary, in our DFT code (280 atoms): 13 s on one H200.", "relaxations of the guest in the perfect crystal's holes, on the learned potential PET-MAD (145 atoms): 72 s on 32 vCPUs (AMD EPYC).", "r²SCAN relaxation of the guest in the perfect crystal, in our DFT code, 3 runs (144 to 145 atoms): 22 to 33 s each on one H200.", "r²SCAN single point of the perfect supercell, in our DFT code, 2 runs (144 atoms): 8 to 79 s each on one H200.", "r²SCAN single point of the guest in the perfect crystal, in our DFT code (145 atoms): 90 s on one H200.", "PBEsol relaxation of the bulk, in our DFT code (1 atoms): 7 s on 16 vCPUs (AMD EPYC).", "PBEsol single point of the guest in the perfect crystal, in our DFT code (145 atoms): 57 s on one H200.", "PBEsol single point of the perfect supercell, in our DFT code (144 atoms): 38 s on one H200.", "RPBE relaxation of the bulk, in our DFT code (1 atoms): 9 s on 16 vCPUs (AMD EPYC).", "RPBE single point of the guest in the perfect crystal, in our DFT code (145 atoms): 58 s on one H200.", "RPBE single point of the perfect supercell, in our DFT code (144 atoms): 38 s on one H200.", "r²SCAN single point of the bicrystal with its guests, in our DFT code (282 atoms): 172 s on one H200.", "PBEsol single point of the bicrystal with its guests, in our DFT code (282 atoms): 94 s on one H200.", "PBEsol single points of the grains' perfect crystals, in our DFT code (1 atoms): 11 s on one H200.", "RPBE single point of the bicrystal with its guests, in our DFT code (282 atoms): 92 s on one H200.", "RPBE single points of the grains' perfect crystals, in our DFT code (1 atoms): 14 s on one H200.", "r²SCAN single point of the bicrystal, in our DFT code (280 atoms): 155 s on one H200.", "PBEsol single point of the bicrystal, in our DFT code (280 atoms): 84 s on one H200.", "RPBE single point of the bicrystal, in our DFT code (280 atoms): 87 s on one H200.", "r²SCAN transmission in our DFT code, 2 runs (406 to 407 atoms): 482 to 488 s each on one H200.", "PBEsol transmission in our DFT code, 2 runs (406 to 407 atoms): 444 to 451 s each on one H200.", "LAK transmission in our DFT code, 2 runs (406 to 407 atoms): 514 to 528 s each on one H200.", "r²SCAN relaxation of the boundary with its guests taken out again, in our DFT code (280 atoms): 24 s on one H200."]}